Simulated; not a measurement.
{"formula": "Ag2BiSbTe4", "space_group": "I-4m2", "property": "plasma frequency and Fermi velocity", "method": {"name": "r²SCAN+rVV10", "program": "The DFT code and BoltzTraP2 26.3.1", "known_error": "In our tests on 28 metals, its plasma frequencies missed the measured ones by 13% in the median and were mostly too high, most of all in the magnets Fe and FeSn, at 1.7 and 2.6 times the measured."}, "notes": ["BoltzTraP2 interpolated the bands from 4641 irreducible k-points. The sums over the Fermi surface are at 300 K, without spin–orbit coupling. The plasma frequency is Drude's, unscreened. All electrons are taken to have one mean free path λ, which isn't calculated. Correlations that make electrons heavier are left out.", "The remaining notes are on the crystal's structure and ground state.", "r²SCAN+rVV10 puts Cu's and Ag's filled d levels too high, so such a compound's gap is typically 0.6 to 1.1 eV too narrow, and can close."], "values": {"plasma_frequency_eV": 2.21, "rms_fermi_velocity_1e5_m_per_s": 4.92, "resistivity_times_mean_free_path_1e-16_ohm_m2": 55.6, "lowest_plasma_frequency_eV": 1.43, "highest_plasma_frequency_eV": 2.51, "resistivity_times_mean_free_path_along_best_axis_1e-16_ohm_m2": 45.1, "resistivity_times_mean_free_path_along_worst_axis_1e-16_ohm_m2": 104}, "structure": {"cell": {"a": 6.103, "c": 12.244}, "sites": [["Ag", "2a", 0, 0, 0], ["Ag", "2c", 0, 0.5, 0.25], ["Bi", "2b", 0, 0, 0.5], ["Sb", "2d", 0, 0.5, 0.75], ["Te", "4e", 0, 0, 0.2442], ["Te", "4f", 0, 0.5, 0.0007]], "relaxed_in": "r²SCAN+rVV10", "starting_structure": "a calculated one from the Alexandria database"}, "ground_state": {"method": "r²SCAN+rVV10", "program": "dft", "energy_above_hull_meV_per_atom": 57, "magnetic_order": "none"}, "notes_on_the_results": {"notes": ["The plasma frequency is 2.51 eV in the ab plane and 1.43 along c, with a root mean square of 2.21. On their own k-mesh, these sums have 0.22 states per eV and atom at the Fermi level.", "The resistivity times λ is 45.1 × 10⁻¹⁶ Ω m² in the ab plane and 104 along c, with a harmonic mean of 55.6."]}, "run_times": {"this_property": ["r²SCAN+rVV10 single point with band energies (8 atoms, 200 k-points, bands at 46 k-points): 34 s on 4 vCPUs (Intel Xeon).", "r²SCAN+rVV10 single point with band energies, 11 runs (8 atoms, 200 k-points): from 9 s (bands at 100 k-points) to 43 s (bands at 1,547 k-points) on 16 vCPUs, summing to 4.8 min.", "BoltzTraP2, band interpolation and Boltzmann transport, 4 runs (8 atoms): from 10 s (6 bands, 46 irreducible k-points) to 32 s (7 bands, 1,590 irreducible k-points) on 4 vCPUs (AMD EPYC), summing to 69 s.", "BoltzTraP2, band interpolation and Boltzmann transport (8 atoms, 7 bands, 4,641 irreducible k-points): 97 s on 32 vCPUs (AMD EPYC).", "Together these used 2.3 vCPU-hours."]}}